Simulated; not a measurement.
{"formula": "Fe2Sn13", "space_group": "P-1", "property": "Bader charges", "method": {"name": "r²SCAN, with Bader's analysis of the density", "program": "our DFT code", "known_error": "In our tests on over 100 crystals, our DFT code's and VASP's mean charges of an element differed by 0.01 e in the median, and by about 0.3 e at most, in perchlorates, where our DFT code's match a calculation with all the electrons."}, "notes": ["Sites are numbered by element in the order of the structure's list, and are given only where an element's atoms differ by 0.05 e or more.", "A Bader charge is not an oxidation state: in a salt it's usually smaller, and in an alloy it also counts how the atoms share the space.", "Our own script averages the atoms' charges, and gives any maximum of the density on a bond between two like atoms of a non-metal or metalloid to those atoms.", "Electrons between the atoms, as in an electride, count as an atom's unless the density has a maximum there.", "The values leave out spin–orbit coupling.", "The remaining notes are on the crystal's structure and ground state.", "r²SCAN puts the magnetic metals Cr, Fe and Co too low in energy beside many of their compounds, so one that has been made can seem unstable, most of all where that element is among its competing phases. r²SCAN puts grey tin, the reference for Sn, about 0.1 eV per atom too far below white tin, the metal (against the real difference in Mehl et al., arXiv:2010.07168). So a metal's formation energy can be about 0.1 eV too high for each Sn atom, as our fit to measured intermetallics also finds, with a wide scatter. That changes its energy above the hull only where elemental Sn is a competing phase.", "r²SCAN can give a metal moments that are too large, or that the real one lacks, and can choose the wrong order."], "caution": "The crystal's structure or ground state is in some doubt; see the notes after the results.", "structure": {"cell": {"a": 6.898, "b": 7.206, "c": 8.834, "alpha": 84.8, "beta": 113.57, "gamma": 93.16}, "sites": [["Fe", "2i", 0.0492, 0.1044, 0.271], ["Sn", "1a", 0, 0, 0], ["Sn", "2i", 0.0199, 0.5423, 0.8348], ["Sn", "2i", 0.1113, 0.1833, 0.5704], ["Sn", "2i", 0.2587, 0.7804, 0.3492], ["Sn", "2i", 0.3602, 0.873, 0.8792], ["Sn", "2i", 0.5213, 0.6161, 0.1911], ["Sn", "2i", 0.4169, 0.2384, 0.3127]], "relaxed_in": "r²SCAN", "starting_structure": "a calculated one from the Alexandria database"}, "values": {"mean_charges_e": {"Fe": -0.22, "Sn": 0.03}, "charges_of_unlike_sites_e": {"Sn1": 0.18, "Sn2": 0.09, "Sn3": 0.07, "Sn4": -0.08, "Sn5": 0.0, "Sn6": -0.01, "Sn7": 0.06}, "mean_basin_volumes_Å3": {"Fe": 14.8, "Sn": 28.5}}, "ground_state": {"method": "r²SCAN", "program": "our DFT code", "energy_above_hull_meV_per_atom": 204, "magnetic_order": "antiferromagnetic"}, "notes_on_the_results": {"notes": ["The remaining notes are on the crystal's structure and ground state.", "The crystal's relaxation moved far from the starting structure."]}, "run_times": {"this_property": ["Our DFT code, r²SCAN single point with Bader charges (30 atoms, 140 k-points, spin-polarised): 8.3 min on 16 vCPUs (AMD EPYC)."]}}